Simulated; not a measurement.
{"material": "Pmmn TaNi₃(010) on P-3m1 PtTe₂(0001)", "family": "joints between two conductors", "design": {"substrate": "PtTe2", "film": "TaNi3", "fit": 1}, "method": "One abrupt interface between two stoichiometric slabs in vacuum, at 0 K, with the film strained to the substrate. Indices are on the axes of each space group's standard setting. Each crystal was relaxed beforehand in r²SCAN+rVV10 in VASP. The learned potential PET-MAD ranked its faces and endings, and with D3 chose the arrangement, and but for magnetic metals and some other magnets set the film's thinning and inner displacements and each slab's far face, which DFT holds as they are. r²SCAN+rVV10 in our DFT code (PAW, 480 eV, dipole correction) relaxed up to 6 Å on each side of the interface, and the same atoms of each slab alone, for up to three pairs of endings. The values are those of the pair with the highest work of separation less the cost of its two cuts, which is the potential's less what the bare slabs gain in DFT.", "check_against_measurements": {"summary": "The works were compared with published values for 30 pairs. The 6 pairs of solid elements, whose values rest on estimated surface energies, were 0.27 J/m² off (root mean square), but the 24 of a metal on a carbide, nitride or boride, mostly measured as liquid drops and then raised by 28% (the median by which the solid metals' calculated surface energies exceed their liquids' measured surface tensions), were 1.3 J/m² too high on average, and their differences hardly beat predicting none (1.15 against 1.26 J/m²). The work functions of 41 faces, nearly all of elements, were 0.31 eV off, and 0.11 eV too low on average. Works between other compounds, and the distance, are unchecked. About a fifth of the library was added after this comparison: most of its magnets, ordered alloys and semimetals, every crystal of over 24 atoms, and those with Pr, Nd or a noble gas.", "properties": {"work of separation": {"bar": "missed, with an error in a change of 1.18 J/m², against a bar of 0.45 and 1.44 for predicting no change", "least_change_taken_as_resolved": "1.45 J/m²"}, "contact potential": {"bar": "missed, with an error in a change of 0.41 eV, against a bar of 0.30 and 0.82 for predicting no change", "least_change_taken_as_resolved": "0.45 eV"}}}, "warnings": ["Nothing tests how far the two crystals would react in time, or whether this interface could be grown. Other faces, endings or oxygen contents can give very different values."], "substrate": {"formula": "PtTe2", "space_group": "P-3m1", "lattice_lengths_A": [4.042, 4.042, 5.304], "face": "(0001)", "cells_in_the_ending": 1, "outer_planes_before_relaxing": "Te, Pt at 1.4 Å, Te at 2.7 Å", "on_the_relaxed_bare_face": "each element's outermost atom lies at a depth of 0.0 Å for Te and 1.4 Å for Pt", "bare_work_function_eV": 4.49}, "film": {"formula": "TaNi3", "space_group": "Pmmn", "lattice_lengths_A": [4.198, 5.043, 4.493], "face": "(010)", "cells_in_the_ending": 1, "outer_planes_before_relaxing": "Ni₂, TaNi at 1.3 Å, Ni₂ at 2.5 Å", "on_the_relaxed_bare_face": "each element's outermost atom lies at a depth of 0.0 Å for Ni and 1.2 Å for Ta", "note": "The lattice lengths are the unstrained crystal's, and the bare levels the strained film's.", "bare_work_function_eV": 4.79}, "fit": "3 cells of TaNi₃(010) on 4 of PtTe₂(0001), with [100] along [11-20], in 56.6 Å² and 96 atoms; the film is strained by +3.9% and −3.7% in the plane and +0.2% along its normal", "values": {"work_of_separation_J_per_m2": 2.18, "shortest_distance_across_A": 2.35, "contact_potential_eV": 0.31}, "standard_errors": {}, "definitions": {"work_of_separation_J_per_m2": "The energy to part the interface into two relaxed slabs, with the film still strained.", "shortest_distance_across_A": "The shortest distance between an atom of the substrate and one of the film.", "contact_potential_eV": "The film's work function less the substrate's, on the bare faces that join."}, "search": ["the learned potential PET-MAD, with D3's dispersion, relaxed 48 placings of 3 pairs of endings, and has a work of separation of 2.32 J/m² for this one", "PtTe₂ ends, before relaxing and in one cell of its face, in Te, Pt at 1.4 Å, Te at 2.7 Å", "TaNi₃ ends, before relaxing and in one cell of its face, in Ni₂, TaNi at 1.3 Å, Ni₂ at 2.5 Å"], "other_endings": ["in the same DFT with TaNi₃ ending in TaNi, Ni₂ at 1.3 Å, TaNi at 2.5 Å, which ranks 0.23 J/m² behind: contact potential −0.57 eV and work of separation 1.94 J/m², with a bare work function of 3.91 eV for TaNi₃ and Ni–Te nearest across (its joined cell's furthest atom, of Te, moved 1.00 Å)", "in the same DFT with TaNi₃ ending in Ni, TaNi at 1.3 Å, Ni₂ at 2.5 Å (the cut goes through a plane of Ni₂, and leaves it partly filled, with Ni), which ranks 0.29 J/m² behind: contact potential +0.02 eV and work of separation 2.11 J/m², with a bare work function of 4.51 eV for TaNi₃ and Ni–Te nearest across (its joined cell's furthest atom, of Te, moved 0.82 Å)"], "bonding": "shortest distance across 2.35 Å (Ni–Te, the film's atom first); contacts within 1.17 times their covalent radii and 0.7 Å of both atoms' shortest: Ni–Te 19.4 per nm² at 2.35–2.91 Å, Ni–Pt 1.8 per nm² at 2.88 Å, Ta–Te 1.8 per nm² at 2.89 Å", "structure": {"cell_A": [[4.042, 0.0, 0.0], [0.0, 14.003, 0.0], [0.0, 0.0, 40.32]], "symbols": "Te Pt Te Te Pt Te Te Pt Te Te Pt Te Te Pt Te Te Pt Te Te Pt Te Te Pt Te Te Pt Te Te Pt Te Te Pt Te Te Pt Te Ta Ni Ni Ni Ta Ni Ni Ni Ta Ni Ni Ni Ta Ni Ni Ni Ta Ni Ni Ni Ta Ni Ni Ni Ta Ni Ni Ni Ta Ni Ni Ni Ta Ni Ni Ni Ta Ni Ni Ni Ta Ni Ni Ni Ta Ni Ni Ni Ta Ni Ni Ni Ta Ni Ni Ni Ta Ni Ni Ni", "substrate_atoms": 36, "positions_from_the_learned_potential_A": [[2.02, 1.16, 6.86], [4.04, 14.0, 8.24], [4.04, 2.33, 9.6], [2.02, 1.17, 12.25], [0.0, 0.0, 13.61], [4.04, 2.33, 14.98], [2.06, 1.1, 17.44], [0.06, 13.99, 18.86], [3.98, 2.33, 20.12], [4.04, 4.66, 6.86], [2.02, 3.5, 8.24], [2.02, 5.83, 9.6], [-0.0, 4.67, 12.25], [2.02, 3.5, 13.61], [2.02, 5.83, 14.98], [4.04, 4.67, 17.36], [2.0, 3.49, 18.7], [2.04, 5.82, 20.08], [2.02, 8.16, 6.86], [4.04, 7.0, 8.24], [4.04, 9.33, 9.6], [2.02, 8.17, 12.25], [-0.0, 7.0, 13.61], [4.04, 9.34, 14.98], [2.05, 8.28, 17.64], [0.02, 7.04, 18.85], [0.14, 9.38, 20.68], [4.04, 11.67, 6.86], [2.02, 10.5, 8.24], [2.02, 12.83, 9.6], [-0.0, 11.67, 12.25], [2.02, 10.5, 13.61], [2.02, 12.84, 14.98], [0.07, 11.61, 17.73], [2.1, 10.52, 19.15], [2.11, 12.98, 20.56], [2.34, 12.91, 33.33], [0.32, 9.71, 33.46], [2.34, 10.52, 32.29], [0.32, 11.93, 32.24], [0.32, 9.58, 31.0], [2.34, 12.68, 30.96], [0.32, 11.94, 29.72], [2.34, 10.5, 29.68], [2.34, 12.87, 28.44], [0.32, 9.76, 28.44], [2.34, 10.48, 27.18], [0.32, 11.92, 27.17], [0.31, 9.57, 25.87], [2.33, 12.66, 25.93], [0.3, 11.92, 24.7], [2.32, 10.51, 24.56], [2.32, 12.89, 23.44], [0.3, 9.77, 23.28], [2.29, 10.54, 22.01], [0.27, 12.04, 22.22], [2.34, 3.58, 33.33], [0.32, 0.38, 33.46], [2.34, 1.19, 32.29], [0.32, 2.6, 32.24], [0.32, 0.24, 31.0], [2.34, 3.34, 30.96], [0.32, 2.61, 29.72], [2.34, 1.16, 29.68], [2.34, 3.53, 28.44], [0.32, 0.42, 28.44], [2.34, 1.15, 27.2], [0.32, 2.59, 27.2], [0.32, 0.22, 25.9], [2.35, 3.34, 25.96], [0.33, 2.58, 24.79], [2.35, 1.17, 24.64], [2.36, 3.55, 23.5], [0.33, 0.41, 23.37], [2.37, 1.18, 22.17], [0.34, 2.63, 22.43], [2.34, 8.24, 33.33], [0.32, 5.04, 33.46], [2.34, 5.85, 32.29], [0.32, 7.26, 32.24], [0.32, 4.91, 31.0], [2.34, 8.01, 30.96], [0.32, 7.28, 29.72], [2.34, 5.83, 29.68], [2.34, 8.2, 28.44], [0.32, 5.09, 28.44], [2.34, 5.84, 27.23], [0.32, 7.27, 27.15], [0.32, 4.9, 25.92], [2.33, 8.03, 25.91], [0.31, 7.28, 24.65], [2.34, 5.83, 24.74], [2.33, 8.22, 23.42], [0.33, 5.08, 23.39], [2.35, 5.89, 22.41], [0.33, 7.3, 22.1]], "relaxed_positions_A": [[2.02, 1.16, 6.86], [4.04, 14.0, 8.24], [4.04, 2.33, 9.6], [2.02, 1.17, 12.25], [0.0, 0.0, 13.61], [4.04, 2.33, 14.98], [2.06, 1.07, 17.4], [0.07, 13.95, 18.82], [4.02, 2.28, 20.09], [4.04, 4.66, 6.86], [2.02, 3.5, 8.24], [2.02, 5.83, 9.6], [0.0, 4.67, 12.25], [2.02, 3.5, 13.61], [2.02, 5.83, 14.98], [4.07, 4.65, 17.34], [2.03, 3.45, 18.67], [2.07, 5.76, 20.08], [2.02, 8.16, 6.86], [4.04, 7.0, 8.24], [4.04, 9.33, 9.6], [2.02, 8.17, 12.25], [0.0, 7.0, 13.61], [4.04, 9.34, 14.98], [2.07, 8.25, 17.66], [0.04, 6.97, 18.85], [0.15, 9.36, 20.72], [4.04, 11.67, 6.86], [2.02, 10.5, 8.24], [2.02, 12.83, 9.6], [0.0, 11.67, 12.25], [2.02, 10.5, 13.61], [2.02, 12.84, 14.98], [0.07, 11.58, 17.69], [2.1, 10.5, 19.1], [2.14, 12.95, 20.56], [2.31, 12.94, 33.34], [0.29, 9.73, 33.47], [2.31, 10.54, 32.3], [0.29, 11.95, 32.24], [0.29, 9.6, 31.01], [2.31, 12.7, 30.97], [0.29, 11.97, 29.73], [2.31, 10.52, 29.69], [2.31, 12.89, 28.45], [0.29, 9.78, 28.45], [2.31, 10.5, 27.17], [0.29, 11.95, 27.19], [0.29, 9.58, 25.87], [2.31, 12.68, 25.94], [0.28, 11.94, 24.73], [2.3, 10.53, 24.57], [2.3, 12.91, 23.44], [0.28, 9.84, 23.29], [2.27, 10.55, 21.98], [0.25, 12.08, 22.23], [2.31, 3.6, 33.34], [0.29, 0.4, 33.47], [2.31, 1.21, 32.3], [0.29, 2.62, 32.24], [0.29, 0.27, 31.01], [2.31, 3.37, 30.97], [0.29, 2.63, 29.73], [2.31, 1.19, 29.69], [2.31, 3.55, 28.45], [0.29, 0.44, 28.45], [2.32, 1.17, 27.2], [0.3, 2.62, 27.21], [0.29, 0.23, 25.91], [2.32, 3.36, 25.96], [0.3, 2.6, 24.79], [2.31, 1.19, 24.66], [2.32, 3.55, 23.48], [0.29, 0.42, 23.39], [2.32, 1.17, 22.19], [0.3, 2.61, 22.41], [2.31, 8.27, 33.34], [0.29, 5.07, 33.47], [2.31, 5.88, 32.3], [0.29, 7.29, 32.24], [0.29, 4.93, 31.01], [2.31, 8.03, 30.97], [0.29, 7.3, 29.73], [2.31, 5.85, 29.69], [2.31, 8.22, 28.45], [0.29, 5.11, 28.45], [2.32, 5.86, 27.23], [0.29, 7.3, 27.15], [0.3, 4.92, 25.92], [2.31, 8.05, 25.91], [0.29, 7.29, 24.64], [2.32, 5.85, 24.75], [2.31, 8.25, 23.42], [0.3, 5.08, 23.37], [2.33, 5.91, 22.41], [0.32, 7.27, 22.1]], "largest_force_eV_per_A": 0.032}, "run_times": ["structure search with the learned potential PET-MAD and D3 (96 atoms): 142 s on 16 vCPUs (Intel Xeon).", "r²SCAN+rVV10 relaxation of a slab in our DFT code, 7 runs (36 to 96 atoms): 41 to 480 s each on 16 vCPUs (AMD EPYC, Intel Xeon).", "r²SCAN+rVV10 single point of a slab in our DFT code, 7 runs (36 to 96 atoms): 43 to 280 s each on 16 vCPUs (Intel Xeon)."]}